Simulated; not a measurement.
{"formula": "Y2Ir2O7", "space_group": "Fd-3m", "property": "dilute substitutional solute", "of": {"solute": "Si"}, "method": {"name": "r²SCAN supercell, relaxed in a fixed cell and corrected for its strain", "program": "dft", "known_error": "In pure non-magnetic metals, plain r²SCAN missed 22 measured heats of solution by 0.13 eV on average and up to 0.5, 32 changes of volume by 0.6 Å³ and up to 3.8, with transition metals' the worst, and 18 bindings with a vacancy by 0.07 eV and up to 0.2, and all three heats at saturation were 0.3 to 0.7 eV too high; no compound was checked; no magnet was checked in this functional."}, "notes": ["One atom of Si took the place of one of Ir or Y or O in a ferromagnetic supercell of 88 atoms that repeats every 10.2 Å, and the atoms were relaxed in the fixed cell. Each of four unlike sites was calculated.", "An element's sites are numbered in the order in which the structure lists them.", "The values leave out spin–orbit coupling.", "The remaining notes are on the crystal's structure and ground state.", "Without a U, r²SCAN can turn an insulating oxide or halide with moments into a metal.", "The magnetic orders were compared without spin–orbit coupling, which is strong on Ir, and can change which is lowest.", "r²SCAN can give a metal moments that are too large, or that the real one lacks, and can choose the wrong order."], "caution": "The crystal's structure or ground state is in some doubt; see the notes after the results.", "structure": {"origin_choice": 2, "cell": {"a": 10.164}, "sites": [["Y", "16c", 0, 0, 0], ["Ir", "16d", 0.5, 0.5, 0.5], ["O", "8a", 0.125, 0.125, 0.125], ["O", "48f", 0.4128, 0.125, 0.125]], "relaxed_in": "r²SCAN", "starting_structure": "a calculated one from the Materials Project"}, "values": {"replaces": "Ir", "heat_of_solution_from_its_element_eV": -5.96, "chemical_potential_of_the_replaced_atom_for_that_heat_from_its_element_eV": -0.79, "heat_of_solution_at_saturation_eV": 1.59, "change_of_volume_Å3_per_solute_atom": -8.6}, "ground_state": {"method": "r²SCAN", "program": "dft", "energy_above_hull_meV_per_atom": 0, "magnetic_order": "ferromagnetic"}, "notes_on_the_results": {"notes": ["Its heat of solution on Ir is −5.96 eV, counted from Si (space group Fd-3m), so dissolving it gives off heat. That is for the growth of the host that favours the solute most, with a chemical potential, counted from the element at 0 K, of −0.79 eV for Ir, in equilibrium with O₂ gas at 1000 K and 1 bar and solid Y₂O₃ from the Materials Project. The heat would be −3.84 eV on Y, 1.82 eV on O2 and 4.98 eV on O1, in the growth that favours each. So those differences needn't be site preferences. The Si prefers the site of Ir to that of Y by 2.26 eV where the host is grown poorest in Ir, the site of Ir to that of Y by 1.98 eV where it is poorest in Y, and the site of Ir to that of Y by 2.06 eV where it is poorest in O. At saturation the heat on Ir is 1.59 eV, with chemical potentials, counted from the elements at 0 K, of −7.40 eV for Si and −0.65 eV for Ir, in equilibrium with solid IrO₂ from the Materials Project and solid Y₂SiO₅ from the Materials Project. The higher the heat at saturation, the less dissolves.", "With the Si on Ir, relaxing moves the nearest atoms: 6 O by 0.17 Å inwards. The Si stays on the site, and as nearest neighbours has 6 O at 1.84 Å. By the cell's stress and the host's bulk modulus, each atom of Si would shrink the crystal by 8.6 Å³, or 72% of a mean atom's volume. For the fixed cell's strain, 0.03 eV has been taken off its energy there. For a large misfit, larger cells changed the heats by up to 0.2 eV in our three tests, and may change them by more. The Si has next to no moment. It changes the crystal's net moment by −0.81 μB.", "On Y the Si would change the volume by −8.0 Å³, ends 0.74 Å off the site, and has 5 O at 1.69 to 1.92 Å. On O2 it would change the volume by +8.3 Å³, ends 2.05 Å off the site, and has 4 Ir at 2.20 to 2.30 Å and 5 O at 2.31 to 2.47 Å. On O1 it would change the volume by +14.1 Å³, ends 2.29 Å off the site, and has 3 O at 1.72 Å.", "No site between the atoms was calculated. Each cell was relaxed again after the Si had been pushed 0.3 Å off its place, so that no symmetry could hold it. That lowered the cell's energy by 1.79 eV for the lone Si on Y and 7.36 eV for the lone Si on O1, and the results above are for those forms. A lower form may still have been missed. Zero-point motion and the entropy of vibrations are left out.", "The remaining notes are on the crystal's structure and ground state.", "The Ir ions lie on a symmetry axis and, by a rough count from the net moment, may have their d level partly filled, and no run started from a Jahn–Teller distortion that alternates from ion to ion. So r²SCAN could have missed a gap that needs such a distortion, or an order of the orbitals or charges.", "Spin–orbit coupling takes the ground state's density of states at the Fermi level from 0.25 to 0.39 per eV per atom.", "Spin–orbit coupling takes the ground state's largest spin moment from 0.50 to 0.26 μB."]}, "run_times": {"this_property": ["Choice of a supercell: 3 s on 16 vCPUs (AMD EPYC).", "r²SCAN single point (22 atoms, 8×8×8 k-mesh, spin-polarised): 10 s on 16 vCPUs (AMD EPYC).", "r²SCAN single point, 8 runs (spin-polarised): from 13 s (22 atoms, 8×8×8 k-mesh) to 22 min (88 atoms, 128 k-points) on 16 vCPUs (AMD EPYC), summing to 45 min.", "r²SCAN relaxation in a fixed cell, 15 runs (88 atoms, 3×3×3 k-mesh, spin-polarised): from 33 s (4 steps) to 8.3 min (18 steps) on 16 vCPUs (AMD EPYC), summing to 52 min.", "Together these used 26 vCPU-hours.", "Its runs, timed or not, include those on the perfect crystal, but not any shared ones behind its elements' energies and its competing phases."]}}